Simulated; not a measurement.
{"formula": "Ta5Ir4Pd", "space_group": "P4/mmm", "property": "Mössbauer parameters", "of": {"nucleus": "193Ir"}, "method": {"name": "r²SCAN", "program": "dft", "known_error": "These runs use's own PAW data, which differ from the ground state's."}, "notes": ["Spin–orbit coupling is left out, which can move the gradients at and beside Ta and Ir. In our tests it moved some heavy elements' by next to nothing, and Bi's in Bi₂Se₃ by over half."], "caution": "Some of these results are doubtful; see the notes after them.", "values": {"sites": {"Ir1": {"isomer_shift_mm_per_s": 0.92, "quadrupole_splitting_mm_per_s": 0.49, "Vzz_1e21_V_per_m2": 3.16, "asymmetry": 0, "Vzz_axis": "along c"}, "Ir2": {"isomer_shift_mm_per_s": 0.95, "quadrupole_splitting_mm_per_s": -0.17, "Vzz_1e21_V_per_m2": -1.11, "asymmetry": 0, "Vzz_axis": "along c"}}, "mean_isomer_shift_mm_per_s": 0.94}, "structure": {"cell": {"a": 2.853, "c": 19.524}, "sites": [["Ta", "1a", 0, 0, 0], ["Ta", "2g", 0, 0, 0.1981], ["Ta", "2g", 0, 0, 0.3952], ["Ir", "2h", 0.5, 0.5, 0.0984], ["Ir", "2h", 0.5, 0.5, 0.2977], ["Pd", "1d", 0.5, 0.5, 0.5]], "relaxed_in": "r²SCAN", "starting_structure": "a calculated one from the Alexandria database"}, "ground_state": {"method": "r²SCAN", "program": "dft", "energy_above_hull_meV_per_atom": 37, "magnetic_order": "none"}, "notes_on_the_results": {"notes": ["The parameters are for atoms at rest. Velocities are for the γ ray of 73 keV. The splitting has the sign of eQVzz, for the ground level's tabulated quadrupole moment Q of +751 mb (Stone, IAEA, INDC(NDS)-0833, 2021). A site's number counts its element's sites in the structure's order.", "At Ir1, a coarser mesh of k-points changes the quadrupole splitting by 0.03 mm/s.", "By Löwdin's projections in the DFT code, Ir1's d orbitals hold 7.92 electrons, and dxy + dx²−y² − (dxz + dyz)/2 − dz² is 0.00, with z along the axis of Vzz; Ir2's d orbitals hold 7.89 electrons, and dxy + dx²−y² − (dxz + dyz)/2 − dz² is +0.03, with z along the axis of Vzz. These counts move charge from anions to cations, so they compare only between sites with like neighbours, and to about 0.03 electron. A positive imbalance makes Vzz more positive, but uneven p orbitals, which aren't counted, often outweigh it.", "The isomer shift is against Ir metal, from the density at the nucleus by a straight line that is fitted to the measured shifts of 7 sites. So few sites make the known error itself unsure, and five of them are complex ions, which we calculated in salts of our own choice."]}, "run_times": {"this_property": ["r²SCAN single point with electric field gradients (10 atoms, 2,400 k-points): 94 s on 4 vCPUs (Intel Xeon).", "r²SCAN single point with electric field gradients on a coarser k-mesh as a check (10 atoms, 1,156 k-points): 73 s on 4 vCPUs (Intel Xeon).", "r²SCAN single point (10 atoms, 576 k-points): 32 s on 4 vCPUs (AMD EPYC).", "Together these used 13 vCPU-minutes."]}}